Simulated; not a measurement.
{"formula": "Nb5CrRu10B4", "space_group": "P4/m", "property": "relaxed structure and formation energy", "method": {"name": "r²SCAN", "program": "dft", "known_error": "On magnetic metals in our tests, it missed measured formation enthalpies by 0.08 eV per atom and volumes by 2% on average. Its competing phases and elements may have used any of our builds. Put on one zero, their energies agreed within 0.13 meV per atom in nine of ten, but about one magnetic run in fifty ended in another state."}, "notes": ["A learned potential took the relaxation's first steps, and DFT finished it. No distortion of lower symmetry was looked for, except any that an order of spins or orbitals brings, so the crystal may be unstable against one.", "The hull is built from a list of measured and predicted phases of these elements, in the same method. Most of those were relaxed by a learned potential and then loosely by DFT, which in a few left the potential's cell as it was.", "In our tests the cohesive energies of 22 transition metals missed by 0.4 eV per atom on average, and a compound carries its elements' errors in proportion.", "The states at the Fermi level are averaged over about 0.1 eV.", "A label such as Nb1 counts that element's sites, in the structure's order.", "Our list of phases has no other structure of this formula, so none was compared.", "The relaxed crystal is itself among the listed phases, one from the Materials Project.", "r²SCAN puts the magnetic metals Cr, Fe and Co too low in energy beside many of their compounds, so one that has been made can seem unstable, most of all where that element is among its competing phases. In our tests, the formation energies of CoSb, Co₂P, Zr₂Co, HfCo₂, FeGe, FeSi and Cr₃Si lay about 0.1 to 0.2 eV per atom above measured ones, but those of Pt's alloys with Cr or Fe (CrPt₃, FePt, FePt₃ and Fe₃Pt) lay about as far below.", "r²SCAN can give a metal moments that are too large, or that the real one lacks, and can choose the wrong order."], "caution": "Some of these results are doubtful; see the notes after them.", "structure": {"cell": {"a": 9.34, "c": 2.982}, "sites": [["Nb", "1a", 0, 0, 0], ["Nb", "4j", 0.1795, 0.3258, 0], ["Cr", "1c", 0.5, 0.5, 0], ["Ru", "2f", 0, 0.5, 0.5], ["Ru", "4k", 0.0725, 0.7808, 0.5], ["Ru", "4k", 0.2854, 0.5691, 0.5], ["B", "4j", 0.1262, 0.6188, 0]], "relaxed_in": "r²SCAN", "before_relaxation": {"source": "a calculated one from the Materials Project", "space_group": "P4/m", "cell": {"a": 9.442, "c": 2.985}, "sites": [["Nb", "1a", 0, 0, 0], ["Nb", "4j", 0.179, 0.3252, 0], ["Cr", "1c", 0.5, 0.5, 0], ["Ru", "2f", 0, 0.5, 0.5], ["Ru", "4k", 0.072, 0.7799, 0.5], ["Ru", "4k", 0.2865, 0.5684, 0.5], ["B", "4j", 0.125, 0.6197, 0]]}}, "values": {"formation_energy_eV_per_atom": -0.471, "energy_above_hull_meV_per_atom": 0, "cohesive_energy_eV_per_atom": 6.64, "band_gap_eV": 0.0, "states_at_fermi_level_per_eV_per_atom": 0.3, "unenhanced_sommerfeld_coefficient_mJ_per_K2_per_mol_of_atoms": 0.72, "density_g_per_cm3": 10.03, "volume_Å3_per_atom": 13.01, "magnetic_order": "antiferromagnetic", "kind_of_order_is_decided_in_this_method": false, "net_moment_μB_per_formula_unit": 0.0, "dimensions_of_bonding": 3, "is_polar": false, "nearest_neighbours_Å": {"Ru–B": 2.16, "Cr–Ru": 2.58, "Nb–Ru": 2.62, "Nb–B": 2.65}, "neighbours": {"Nb1": "8 Ru at 2.62 Å and 6 Nb (2 at 2.98 and 4 at 3.47 Å)", "Nb2": "3 B (1 at 2.65, 1 at 2.78 and 1 at 2.90 Å), 10 Ru at 2.77 to 2.96 Å, 3 Nb (2 at 2.98 and 1 at 3.47 Å) and 1 Cr at 3.41 Å", "Cr": "8 Ru at 2.58 Å and 2 Cr at 2.98 Å", "Ru1": "4 B at 2.20 Å, 6 Ru (2 at 2.71, 2 at 2.74 and 2 at 2.98 Å) and 4 Nb at 2.77 Å", "Ru2": "2 B at 2.18 Å (86° apart), 6 Nb (2 at 2.62, 2 at 2.82 and 2 at 2.96 Å) and 6 Ru at 2.71 to 3.05 Å", "Ru3": "2 B at 2.16 Å (88° apart), 2 Cr at 2.58 Å, 6 Ru (1 at 2.74, 1 at 2.80 and 4 at 2.98 Å) and 4 Nb (2 at 2.81 and 2 at 2.89 Å)", "B": "6 Ru (2 at 2.16, 2 at 2.18 and 2 at 2.20 Å) and 3 Nb (1 at 2.65, 1 at 2.78 and 1 at 2.90 Å)"}, "lowest_mixture_of_other_formulas": [{"formula": "Nb3Ru5B2", "space_group": "P4/mbm", "share_of_atoms": 0.833, "formation_energy_eV_per_atom": -0.517, "structure_is_from": "the Materials Project"}, {"formula": "Ru", "share_of_atoms": 0.083}, {"formula": "CrB", "space_group": "I4_1/amd", "share_of_atoms": 0.067, "formation_energy_eV_per_atom": -0.424, "structure_is_from": "the Materials Project"}, {"formula": "Cr", "share_of_atoms": 0.017}], "energy_above_that_mixture_meV_per_atom": -13}, "notes_on_the_results": {"notes": ["The formation energy is relative to bcc Nb, antiferromagnetic bcc Cr, hcp Ru and α-rhombohedral B.", "The magnetic order is undecided, since the lowest states are too close to rank with confidence."]}, "run_times": {"relaxation_and_ground_state": ["The learned potential PET-OMat, first guess at the structure, which DFT may not use (20 atoms): 14 s on 4 vCPUs (Intel Xeon).", "r²SCAN single point, 2 runs (20 atoms): 18 s (162 k-points, light settings) and 21 s (32 k-points, spin-polarised) on 4 vCPUs (AMD EPYC).", "r²SCAN single point, 15 runs (spin-polarised): from 9 s (20 atoms, 162 k-points, light settings) to 3.3 min (40 atoms, 176 k-points) on 16 vCPUs, summing to 13 min.", "r²SCAN relaxation (20 atoms, 144 k-points, spin-polarised, 5 steps): 21 s on 16 vCPUs (AMD EPYC).", "r²SCAN single point with band energies (40 atoms, 176 k-points, bands at 81 k-points, spin-polarised): 99 s on 16 vCPUs (AMD EPYC).", "Together these used 4.0 vCPU-hours."]}}